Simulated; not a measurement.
{"formula": "Rb2NiPt2S4", "space_group": "Fmmm", "property": "band gap", "method": {"name": "HSE06, without phonons or spin–orbit coupling, but for the values that name the coupling", "program": "dft", "known_error": "In our tests on eight compounds of Cr, Fe, Co or Ni without moments, HSE06's gap was always wider than the measured one, by 0.5 to 2.3 eV, about as much as it lay above plain r²SCAN's."}, "notes": ["HSE06's band edges were sought on its k-mesh, at points where the ground state's bands lie at or near their edges, and where its own levels pointed to a narrower gap. So a place that symmetry doesn't fix is usually taken from those bands, and is only rough.", "The change that spin–orbit coupling makes to the gap is from HSE06 made self-consistent with it.", "Coordinates of k are in the reciprocal axes of the conventional cell."], "values": {"band_gap_eV": 2.02, "gap_type": "indirect", "valence_top_at": "zone-boundary point k = (0, 1, 1)", "conduction_bottom_at": "near k = (0.4, 0.08, 0.96)", "least_direct_gap_eV": 2.12, "least_direct_gap_at": "zone-boundary point k = (0, 1, 1)", "band_gap_with_spin_orbit_eV": 2.0, "least_direct_gap_with_spin_orbit_eV": 2.07}, "structure": {"cell": {"a": 6.434, "b": 10.072, "c": 13.169}, "sites": [["Rb", "8i", 0, 0, 0.3435], ["Ni", "4a", 0, 0, 0], ["Pt", "8e", 0.25, 0.25, 0], ["S", "16m", 0, 0.1638, 0.1121]], "relaxed_in": "r²SCAN+rVV10", "starting_structure": "a calculated one from the Open Quantum Materials Database"}, "ground_state": {"method": "r²SCAN+rVV10", "program": "dft", "energy_above_hull_meV_per_atom": 4, "band_gap_eV": 0.98, "band_gap_with_spin_orbit_eV": 0.93, "magnetic_order": "none"}, "run_times": {"this_property": ["HSE06 single point with band energies, 2 runs (9 atoms): 10 s (3×3×3 k-mesh, bands at 2 k-points) and 19 s (84 k-points, bands at 4 k-points) on 16 vCPUs.", "HSE06+SOC single point with band energies (9 atoms, 3×3×3 k-mesh, bands at 2 k-points): 73 s on 16 vCPUs (AMD EPYC).", "Together these used 27 vCPU-minutes."]}}